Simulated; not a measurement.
{"formula": "La5Ni2Ag", "space_group": "I4/mcm", "property": "magnetic ground state among collinear orders", "method": {"name": "r²SCAN", "program": "dft", "known_error": "On metals of V to Ni other than oxides and halides in our tests, it told rightly whether a magnet has a net moment or is an antiferromagnet in 82 of 96, made strong magnets' net moments 14% too large on average, and gave moments to 13 of 22 that have no magnetic order. Its competing phases and elements may have used any of our builds. Put on one zero, their energies agreed within 0.13 meV per atom in nine of ten, but about one magnetic run in fifty ended in another state."}, "notes": ["The moments are spins alone, and a site's is that within a sphere whose radius is about 0.4 of its atom's shortest bond.", "A label such as La1 counts that element's sites, in the structure's order."], "caution": "Some of these results are doubtful; see the notes after them.", "values": {"magnetic_order": "ferromagnetic", "kind_of_order_is_decided_in_this_method": true, "net_moment_μB_per_formula_unit": 1.44, "magnetisation_T": 0.077, "site_moments_μB": {"La1": -0.06, "La2": 0.1, "Ni": 0.1, "Ag": 0.05}, "spin_polarisation_at_fermi_level_percent": -3, "list_of_orders": [{"order": "parallel spins", "energy_meV_per_magnetic_atom": 0}, {"order": "no moments", "energy_meV_per_magnetic_atom": 8.5}]}, "structure": {"cell": {"a": 8.063, "c": 13.531}, "sites": [["La", "4c", 0, 0, 0], ["La", "16l", 0.1589, 0.6589, 0.1367], ["Ni", "8h", 0.3805, 0.8805, 0], ["Ag", "4a", 0, 0, 0.25]], "relaxed_in": "r²SCAN", "starting_structure": "a calculated one from the Alexandria database"}, "ground_state": {"method": "r²SCAN", "program": "dft", "energy_above_hull_meV_per_atom": 27}, "notes_on_the_results": {"notes": ["By their coarse meshes of k-points, the list's energies can be several meV off.", "The polarisation is averaged over about 0.1 eV, and is negative since it favours the minority spin.", "DFT often gives a metal weak moments that the real one lacks, so this one's may not be real.", "This is the lowest state found from eight collinear starts. The list's distances and energies, per La or Ni atom, are from rougher runs with fewer k-points, on the structure relaxed from parallel spins. With the full k-points, and relaxed only where that promised a gain, the best other state lies 9.5 meV per La or Ni atom higher."]}}